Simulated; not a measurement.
{"formula": "CeO2", "space_group": "Fm-3m", "property": "point defect", "of": {"defect": "Tm on Ce's site"}, "method": {"name": "r²SCAN supercell at one k-point, searched from several starting structures in PBEsol, relaxed in VASP, given its energies by single points in our DFT code, corrected for its size, and set against HSE06's band edges, with VASP's changes of energy in a larger supercell of 117 atoms, with the 4f electrons of Tm held in the core, as many as Tm³⁺ has", "program": "VASP 6.6.1 for the supercells' structures, with our DFT code for their energies, our DFT code for the band edges and the permittivity, and pydefect 0.10.1 for the correction", "known_error": "This sort of defect wasn't checked systematically, but donors' levels deeper than 0.1 eV were 0.4 eV from measured ones on average, and anion vacancies' 0.6 eV; any level at which the 4f shell of Tm gains or loses an electron is missing, and so is any charge that needs one; formation energies were 0.5 eV off for Schottky and Frenkel pairs, nearly all in halides, and a like calculation of neutral oxygen vacancies was 0.8 eV off; those tests had no larger supercell. All those tests but the oxygen vacancies' had VASP's energies for the supercells, and not our DFT code's. The cells weren't relaxed again in our DFT code, which would usually change the energies only slightly."}, "notes": ["This Tm has no valence electron left to give once the defect's charge is −1, so at +1 the further holes are on the host's atoms, some of which may have formed a new bond. Only the nearest neighbours are listed, so longer bonds may be left out. HSE06 often makes so wide a gap too narrow, by a few tenths of an eV or, in the widest, by over 2 eV, so levels may lie further from one edge or both than is given, and one just inside the true gap may be missed. The edges' error also passes into the formation energies of charged states, and of those with a shallow or localised carrier.", "The remaining notes are on the crystal's structure and ground state.", "The gap in r²SCAN is typically 20 to 30% too narrow, by our tests."], "caution": "Some of these results are doubtful; see the notes after them.", "structure": {"cell": {"a": 5.438}, "sites": [["Ce", "4a", 0, 0, 0], ["O", "8c", 0.25, 0.25, 0.25]], "relaxed_in": "r²SCAN", "starting_structure": "a measured one from the Crystallography Open Database"}, "values": {"host_band_gap_eV": 3.51, "stable_charges": [2, 1, -1], "further_charges_may_be_stable": true, "transition_levels": [{"charges": "+2/+1", "above_valence_band_eV": 0.97, "below_conduction_band_eV": 2.54}, {"charges": "+1/-1", "above_valence_band_eV": 1.01, "below_conduction_band_eV": 2.5}], "formation_energy_with_fermi_level_at_valence_band_top_eV": {"+2": -0.62, "+1": 0.35, "-1": 2.37}, "formation_energy_with_fermi_level_in_mid_gap_eV": 0.61, "growth_for_these_energies": {"favours_the_defect": "most", "chemical_potentials_from_elements_at_0_K_eV": {"Tm": -8.39, "Ce": -8.95}, "in_equilibrium_with": ["O₂ gas at 1000 K and 1 bar", "solid Tm₂O₃ from the Materials Project"]}, "unpaired_electrons_outside_4f_shells": {"+2": 1, "+1": 0, "-1": 0}}, "ground_state": {"method": "r²SCAN", "program": "our DFT code", "energy_above_hull_meV_per_atom": 0, "magnetic_order": "none"}, "notes_on_the_results": {"notes": ["Charges from +3 to −1 were calculated, in a supercell of 60 atoms whose images lie 10.2 Å apart. There, at one mean-value k-point, away from Γ, VASP relaxed 13 defect structures with PBEsol, and then, with r²SCAN, the best at each charge that the defect held. A relaxation stops, often at its first step in the second functional, once it is predicted to gain under 4 meV more in the first or 8 meV in the second, and that gain is counted. One that runs out of steps may have up to 50 meV left. The size correction (after Kumagai and Oba) uses a static permittivity of 29.", "Aligned by the mean electrostatic potential, HSE06's valence-band top lies 0.56 eV below r²SCAN's, and its conduction-band bottom 0.79 eV above r²SCAN's, whose gap is 2.16 eV with the supercell's settings. Unless it is said below, a deep level stays put while those edges move, so its depth changes by that edge's shift.", "The formation energies and levels are from single points in our DFT code with r²SCAN, at the same k-point, on the structures that VASP relaxed: the perfect cell's and the defect's at charges of +3, +2, +1, 0 and −1, and also as the trapped hole distorts it. The elements' energies are our DFT code's too, as the chemical potentials are. The structures, the spins, the orbitals that decide which states count and the changes in the larger supercell are VASP's. So are r²SCAN's own gap and band edges above. Our DFT code holds the 4f electrons of Tm in the core too, with an f projector that was set by agreement with VASP.", "With r²SCAN, VASP also relaxed the states that are stable or nearly so in a larger supercell, of 117 atoms whose images lie 12.8 Å apart, and corrected them likewise. That changed their energies by +0.10 eV at +2, +0.05 eV at +1, −0.12 eV at 0 and +0.03 eV at −1. The results include those changes, while the structures and any other state's energy are the first cell's. Counting from the valence-band top, the first cell alone gave (+2/+1) at 1.02 eV; (+1/−1) at 1.02 eV.", "The level (+1/−1) takes more than one electron at once (negative U), and there the charge 0 lies 0.65 eV higher with its hole self-trapped (and its self-interaction taken out).", "At a charge of −1, it has 8 O at 2.36 Å, where Ce had 8 O at 2.35 Å. At a charge of +1, it has 8 O at 2.21 to 2.37 Å, where Ce had 8 O at 2.35 Å, and lies 0.3 Å off the site. At a charge of +2, with one unpaired electron and 70% of the atoms' spin on two O, it has 8 O at 2.17 to 2.35 Å, where Ce had 8 O at 2.35 Å, and lies 0.4 Å off the site.", "The 4f electrons of Tm are held in the core, so any band edge, level or trapping that they would bring is left out. Much of the conduction-band bottom lies on Ce, whose 4f levels r²SCAN misplaces, so the defect's levels are less sure than usual.", "These further numbers aren't settled. A state at a charge of +3 isn't counted, since this method can't put a further, loosely held hole on the same footing as the trapped first one. If it is counted, then by r²SCAN's own states, at +3, +2, +1, 0 and −1, without the trapped one, (+3/+2) lies 0.26 eV above the valence-band top. The distortion that traps the hole costs 0.82 eV, so that its light would peak at 2.33 eV.", "With the Fermi level at the valence-band top, the formation energy is 2.01 eV at a charge of 0. By these runs that charge is never stable.", "O₂ is taken as no richer than at 1000 K and 1 bar, and all else is at 0 K. With the Fermi level less than 0.31 eV above the valence-band top, or less than 1.14 eV below the conduction-band bottom, its energy is below zero, so it would form until it had pushed the Fermi level back."]}, "run_times": {"this_property": ["Our DFT code, r²SCAN single point, 2 runs: 2 s (3 atoms, 6×6×6 k-mesh) and 1.9 min (60 atoms, 1 k-point) on 4 vCPUs.", "Our DFT code, r²SCAN single point, 6 runs (60 atoms, 1 k-point): from 57 s (charged cell) to 1.9 min (spin-polarised, charged cell) on 16 vCPUs (Intel Xeon), summing to 7.6 min.", "Our DFT code, HSE06 single point with band energies (3 atoms, 6×6×6 k-mesh, bands at 4 k-points): 15 s on 16 vCPUs (AMD EPYC).", "Our DFT code, r²SCAN single point with band energies, 2 runs (3 atoms, 432 k-points): 2 s (bands at 30 k-points) and 3 s (bands at 4 k-points) on 4 vCPUs.", "Our DFT code, r²SCAN DFPT Γ-point phonons, permittivity and Born charges with their ground state (3 atoms, 7×7×7 k-mesh, 8×8×8 k-mesh for the field's response in a reduced basis, 12×12×12 k-mesh for the sum of the electric susceptibility): 41 s on 4 vCPUs (AMD EPYC).", "pydefect, finite-size charge corrections, 22 runs: 2 to 3 s each on 4 vCPUs, summing to 46 s.", "Its runs, timed or not, include those on the perfect crystal, and any on an element, but not those behind its hull of competing phases."]}}